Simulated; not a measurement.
{"formula": "ZrNF", "space_group": "P2_1/c", "property": "refractive index and optical absorption", "method": {"name": "r²SCAN by independent particles, moved to HSE06's gap, without excitons, local fields, phonons or spin–orbit coupling", "program": "dft", "known_error": "In our tests on 54 crystals with direct gaps over 1.2 eV, it missed the refractive index measured below the gap by 3% on average, while Abbe numbers were about a quarter too high, and absorption near the edge was often only half the measured."}, "notes": ["The onsets share the error of HSE06's gap. In our tests on 150 semiconductors to which it gave 1 to 4 eV, HSE06 missed the measured gap by 0.3 eV on average, and was up to about 1 eV too narrow in ionic ones.", "The remaining notes are on the crystal's structure and ground state.", "The gap in r²SCAN is typically 20 to 30% too narrow, by our tests."], "values": {"refractive_index_at_long_wavelengths": 2.3, "electronic_permittivity": 5.31, "refractive_index_at_589_nm": 2.4, "refractive_index_at_589_nm_by_polarisation": {"perpendicular to the bc plane": 2.04, "along c": 2.56, "along b": 2.58}, "birefringence_at_long_wavelengths": 0.451, "birefringence_at_589_nm": 0.541, "abbe_number": 17, "onset_of_direct_absorption_at_1_per_μm_eV": 3.76, "onset_above_band_gap_eV": 0.47, "onset_of_direct_absorption_at_10_per_μm_eV": 3.94, "direct_absorption_at_589_nm_per_μm": 0, "efficiency_of_an_ideal_solar_cell_0.5_μm_thick_by_direct_absorption_percent": 0.3}, "structure": {"cell": {"a": 5.376, "b": 5.323, "c": 5.395, "beta": 99.98}, "sites": [["Zr", "4e", 0.1796, 0.0214, 0.2848], ["N", "4e", 0.0374, 0.7473, 0.5092], ["F", "4e", 0.4508, 0.1708, 0.6591]], "relaxed_in": "r²SCAN", "starting_structure": "a calculated one from the Materials Project"}, "ground_state": {"method": "r²SCAN", "program": "dft", "energy_above_hull_meV_per_atom": 0, "magnetic_order": "none"}, "notes_on_the_results": {"notes": ["Every transition is moved up by 0.75 eV, which makes the least direct gap 3.76 eV, as in HSE06. The band gap in HSE06 is 3.29 eV, and without phonons nothing is absorbed between the two.", "The transition across r²SCAN's least direct gap, at Γ, is allowed: its Kane energy 2|p|²/m is 1.79 eV, as a mean over polarisations.", "Some polarisation reaches 1 per μm at 3.76 eV, and at 4.30 eV all of them do, a spread of 0.55 eV. The first polarisation lies along b and the last perpendicular to the bc plane, 90° apart.", "Up to 11 eV, the mean ε₂, smoothed, has peaks of 5.7 at 4.2 eV, 4.8 at 5.2 eV and 6.2 at 7.4 eV."]}, "run_times": {"this_property": ["HSE06 single point with band energies (12 atoms, 72 k-points, bands at 8 k-points): 21 s on 16 vCPUs (AMD EPYC).", "r²SCAN single point with independent-particle optics, 2 runs (12 atoms, 120 k-points): 13 s (1 k-point for the optics, 39 empty bands) and 2.9 min (55 empty bands) on 4 vCPUs (AMD EPYC).", "Together these used 18 vCPU-minutes."]}}